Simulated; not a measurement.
{"formula": "KTlGa2Cl8", "space_group": "R-3", "property": "refractive index and optical absorption", "method": {"name": "r²SCAN+rVV10 by independent particles, moved to HSE06's gap, without excitons, local fields, phonons or spin–orbit coupling", "program": "dft", "known_error": "In our tests on 54 crystals with direct gaps over 1.2 eV, it missed the refractive index measured below the gap by 3% on average, while Abbe numbers were about a quarter too high, and absorption near the edge was often only half the measured."}, "notes": ["If p, d or f levels of Tl form a band edge, spin–orbit coupling mixes them, which can shrink the spread between polarisations.", "The onsets share the error of HSE06's gap. In our tests on ten halides of Tl or Pb, HSE06 without spin–orbit coupling missed the measured gap by 0.3 eV on average, either way.", "In our tests on five halides of Tl or Pb, HSE06's gap with the coupling was 0.4 to 1.0 eV narrower than the measured one.", "The remaining notes are on the crystal's structure and ground state.", "Without spin–orbit coupling, the gap in r²SCAN+rVV10 of a halide of Tl or Pb is typically about 10% too narrow.", "With spin–orbit coupling a gap in r²SCAN+rVV10 is usually too narrow, so it needn't be nearer the real one than the gap without."], "caution": "Some of these results are doubtful; see the notes after them.", "values": {"refractive_index_at_long_wavelengths": 1.73, "electronic_permittivity": 2.98, "refractive_index_at_589_nm": 1.75, "refractive_index_at_589_nm_by_polarisation": {"across c": 1.75, "along c": 1.76}, "birefringence_at_long_wavelengths": 0.008, "birefringence_at_589_nm": 0.008, "abbe_number": 39, "onset_of_direct_absorption_at_1_per_μm_eV": 6.29, "onset_above_band_gap_eV": 0.13, "onset_of_direct_absorption_at_10_per_μm_eV": 6.53, "direct_absorption_at_589_nm_per_μm": 0, "efficiency_of_an_ideal_solar_cell_0.5_μm_thick_by_direct_absorption_percent": 0.0}, "structure": {"cell": {"a": 6.613, "c": 26.874}, "sites": [["K", "3a", 0, 0, 0], ["Tl", "3b", 0, 0, 0.5], ["Ga", "6c", 0, 0, 0.2409], ["Cl", "6c", 0, 0, 0.1601], ["Cl", "18f", -0.0056, 0.3945, 0.935]], "relaxed_in": "r²SCAN+rVV10", "starting_structure": "a calculated one from the Alexandria database"}, "ground_state": {"method": "r²SCAN+rVV10", "program": "dft", "energy_above_hull_meV_per_atom": 7, "magnetic_order": "none"}, "notes_on_the_results": {"notes": ["Every transition is moved up by 0.93 eV, which makes the least direct gap 6.28 eV, as in HSE06. The band gap in HSE06 is 6.16 eV, and without phonons nothing is absorbed between the two.", "The transition across r²SCAN+rVV10's least direct gap, at Γ, is allowed: its Kane energy 2|p|²/m is 1.62 eV, as a mean over polarisations (2.4 across c and 0.00 along c). That is summed over the 2 transitions within about 0.03 eV of the lowest.", "Some polarisation reaches 1 per μm at 6.28 eV, and at 6.42 eV all of them do, a spread of 0.14 eV. By axis, it is first reached at 6.28 eV across c and 6.42 eV along c.", "Up to 13 eV, the mean ε₂, smoothed by 0.1 eV, has peaks of 4.7 at 7.6 eV, 5.9 at 9.5 eV and 3.4 at 11.5 eV.", "Spin–orbit coupling, which is left out, narrows the least direct gap by 0.28 eV, and may move the onsets by as much."]}, "run_times": {"this_property": ["HSE06 single point with band energies (12 atoms, 25 k-points, bands at 4 k-points): 20 s on 16 vCPUs (Intel Xeon).", "r²SCAN+rVV10 single point with independent-particle optics (12 atoms, 81 k-points, 113 bands, k·p interpolation between the k-points): 28 s on 4 vCPUs (Intel Xeon).", "r²SCAN+rVV10 single point with independent-particle optics (12 atoms, 81 k-points, 1 k-point for the optics, 34 empty bands): 24 s on 4 vCPUs (Intel Xeon).", "Together these used 8.8 vCPU-minutes."]}}